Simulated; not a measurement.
{"formula": "MgNi2O4", "space_group": "I4_1/amd", "property": "surface energy and work function", "of": {"face": "(1 1 0)", "terminations": ["2 O, with 2 Ni at 0.10 Å beneath it as cut", "Mg, with 2 O at 0.89 Å beneath it as cut"]}, "method": {"name": "r²SCAN on a slab", "program": "dft", "known_error": "In our r²SCAN tests on four faces of Fe and Ni, work functions were 0.25 to 1.0 eV too low, and Fe's mean surface energy matched measurement; other magnets' are untested."}, "notes": ["The slab was started in the crystal's magnetic order, and no other was tried at the face.", "The surface stress is rough: in our test on one face of a metal, it went from 0.8 to 1.9 N/m with the mesh and the thickness.", "The moments are sizes, for each element's outermost atoms, however deep those lie. Each is within a sphere whose radius is about 0.4 of its atom's shortest bond, so a change in that bond at the face changes the value by that alone.", "The cut breaks 11.4 Ni–O (1.89 Å) and 5.7 Mg–O (1.96 Å) bonds per nm², for the two new faces together.", "The slab's two sides differ, so its energy and stress are their means, and any pair of numbers is in the order of the terminations.", "The slab's atoms weren't shaken in DFT, so any distortion that orders the orbitals at the face may have been missed. In our tests with a U on six faces whose ions have a choice of orbitals, shaking lowered two surface energies, by 12 and 23%.", "The slab is bare and stoichiometric. A learned potential (PET-OMat) chose its cut and starting positions, from which r²SCAN relaxed it, with its middle held. A reconstruction may have been missed, and no other thickness was tried.", "The remaining notes are on the crystal's structure and ground state.", "Without a U, r²SCAN can turn an insulating oxide or halide with moments into a metal.", "r²SCAN can give a metal moments that are too large, or that the real one lacks, and can choose the wrong order."], "caution": "Some of these results are doubtful; see the notes after them.", "structure": {"origin_choice": 2, "cell": {"a": 5.603, "c": 8.824}, "sites": [["Mg", "4a", 0, 0.75, 0.125], ["Ni", "8d", 0, 0, 0.5], ["O", "16h", 0, 0.0253, 0.2621]], "relaxed_in": "r²SCAN", "starting_structure": "a calculated one from the Materials Project", "slab": {"atoms": 42, "thickness_A": 11.9, "surface_cell": {"a": 5.93, "b": 5.93, "gamma": 96.2}}}, "values": {"mean_surface_energy_J_per_m2": 1.24, "work_function_eV": [5.95, 4.44], "mean_tensile_surface_stress_averaged_over_directions_N_per_m": 3.0, "outer_atoms_move_out_from_slab_middle_A": [{"O": {"least": -0.19, "greatest": -0.06}}, {"Mg": -0.79}], "moment_within_spheres_of_topmost_atoms_μB": [{"Ni": 0.84}, {"Ni": {"least": 0.78, "greatest": 1.59}}], "their_moment_within_spheres_in_the_crystal_μB": [{"Ni": 0.85}, {"Ni": 0.85}]}, "ground_state": {"method": "r²SCAN", "program": "dft", "energy_above_hull_meV_per_atom": 29, "magnetic_order": "ferromagnetic"}, "notes_on_the_results": {"notes": ["Relaxing forms new Mg–O bonds of 2.02 Å in place of severed ones.", "It moves Mg atoms by up to 1.2 Å, so the values are of a face that has rearranged, and may no longer end as it was cut.", "The slab has a gap of 0.18 eV, at whose middle the Fermi level is taken.", "In r²SCAN+U (U = 2.4 eV on Ni) the crystal has a gap of 0.24 eV. Here it's relaxed and cut without the U, which our slabs keep only for closed shells, or for magnets with a clear gap. The slab's d or f electrons may still have settled in other orbitals than the crystal's, which isn't checked directly.", "Another cut of this face gives 1.29 J/m², as the mean of its two sides.", "The remaining notes are on the crystal's structure and ground state.", "The crystal lies 29 meV per atom above another structure of this formula, one from our own calculations in space group Imma.", "The gap depends on the magnetic order: on the k-points of the final runs in r²SCAN, an order with opposed spins at +4.6 meV per Ni has a gap of about 0.6 eV, where the given order has none."]}, "run_times": {"this_property": ["The learned potential PET-OMat, first guess at the structure, which DFT may not use (14 atoms): 11 s on 4 vCPUs (Intel Xeon).", "The learned potential PET-OMat, screening and relaxations of candidate slabs, 3 runs (at most 96 atoms): from 4.1 min (1 face) to 8.5 min (13 faces) on 16 vCPUs (AMD EPYC), summing to 17 min.", "r²SCAN relaxation in a fixed cell (84 atoms, 25 k-points, spin-polarised, cell with vacuum, 4 steps): 2.9 min on 16 vCPUs (AMD EPYC).", "r²SCAN single point (84 atoms, 49 k-points, spin-polarised, cell with vacuum): 9 s on one H100 GPU.", "r²SCAN single point (28 atoms, 735 k-points, spin-polarised): 60 s on 16 vCPUs (AMD EPYC).", "r²SCAN single point with band energies (84 atoms, 49 k-points, bands at 16 k-points, spin-polarised, cell with vacuum): 5.5 min on 16 vCPUs (AMD EPYC).", "r²SCAN relaxation in a fixed cell, 4 runs (spin-polarised, cell with vacuum): from 3.0 min (84 atoms, 28 k-points, 7 steps) to 12 min (42 atoms, 49 k-points, 12 steps) on 16 vCPUs, summing to 29 min.", "r²SCAN single point, 8 runs (spin-polarised): from 52 s (14 atoms, 1,700 k-points) to 7.3 min (42 atoms, 100 k-points, cell with vacuum) on 16 vCPUs, summing to 32 min.", "r²SCAN single point with band energies, 2 runs (spin-polarised, cell with vacuum): 5.0 min (42 atoms, 100 k-points, bands at 38 k-points) and 17 min (84 atoms, 50 k-points, bands at 22 k-points) on 16 vCPUs.", "Together these used 29 vCPU-hours and 9 s of an H100.", "These runs were for 5 cuts of its faces together."]}}